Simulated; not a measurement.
{"formula": "LaS", "space_group": "Fm-3m", "property": "the elastic constants, and the bulk, shear and Young's moduli", "method": {"name": "small strains, starting from the crystal as relaxed in revPBE+D3", "program": "our DFT code", "run_in": "revPBE+D3", "as_run": ["Our DFT code strained the relaxed crystal, in revPBE+D3."], "in_general": "The cell is strained slightly along each independent direction, its atoms are relaxed, and the elastic constants are read from the stresses, in the ground state's own method and magnetic order. The moduli are Hill's means for a dense polycrystal at 0 K. They say how a perfect crystal gives at first, and nothing of when it yields or breaks. Our DFT code, VASP or ABINIT gives the forces and stresses, and our own scripts fit the constants to them. Outside our DFT code they also relax the atoms, and they correct VASP's stress for its cutoff."}, "notes": ["Our DFT code strained the relaxed crystal, in revPBE+D3."], "caution": "Some of these results are doubtful; see the notes after them.", "structure": {"cell": {"a": 5.793}, "sites": [["La", "4a", 0, 0, 0], ["S", "4b", 0.5, 0.5, 0.5]], "relaxed_in": "revPBE+D3", "starting_structure": "a measured one from the Crystallography Open Database"}, "values": {"bulk_modulus_in_GPa": 88, "shear_modulus_in_GPa": 42, "Young's_modulus_in_GPa": 108}, "notes_on_the_results": {"notes": ["Elastic constants in GPa (atoms relaxed under strains of about 2%): C₁₁ = 226, C₁₂ = 19.3, C₄₄ = 20.2.", "A polycrystal, by Hill's mean: bulk modulus 88.0 GPa, shear modulus 41.6 GPa, Young's modulus 108 GPa, Poisson's ratio 0.30. The crystal is so anisotropic that the mean is only a rough guide, since Reuss's and Voigt's bounds put the shear modulus between 29.8 and 53.4 GPa."]}, "run_times": {"this_calculation": ["Our DFT code, revPBE+D3 relaxation in a fixed cell for the elastic constants, 2 runs (2 atoms, 20×20×20 k-mesh, 1 step): 8 to 13 s each on 16 vCPUs (Intel Xeon)."]}}